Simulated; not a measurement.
{"reaction": "BiPh3 + H2O → BiPh2(OH) + C6H6", "what": "Exchange of Ph in triphenylbismuth with H2O, in the gas", "ligands": {"Ph": "phenyl", "OH": "hydroxo"}, "about": "Each species is calculated as one uncharged molecule in vacuum, in its lowest form found, whatever its form in a real solid, liquid or vapour. Molecules are chosen to fill series, and some have never been made.", "series": ["Exchange of X in BiX3 with H2O, in the gas", "Exchange of Ph in BiPh3 with a co-reactant, in the gas"], "method": {"program": "The DFT code, in Gaussian basis sets, with all electrons and scalar relativity (X2C).", "structures": "Shapes, conformers and spins were searched with the learned potential OrbMol-v2. The lowest few of each spin were then relaxed in PBE0-D3(BJ), which also gave the harmonic vibrations. That used x2c-TZVPPall on C and H, and the energies' basis on other atoms.", "energies": "Single points on those structures, each with a search for lower electronic states, in x2c-TZVPPall (quadruple zeta from K on) with added diffuse functions, and with no counterpoise correction. Open shells are unrestricted, and so is a singlet where that lowers it. Each species has the spin that is lowest in ωB97M-V, which is the main method. ωB97M(2) is a double hybrid.", "CCSD(T)": "On restricted Hartree–Fock orbitals, in x2c-TZVPPall, plus MP2's change on going to x2c-QZVPPall with added diffuse functions. Hf to Hg instead have cc-pwCVTZ-PP and cc-pwCVQZ-PP, with core potentials. The valence is correlated, with any shells just under it, and the rest is frozen. It isn't extrapolated to a complete basis.", "thermal_terms": "An ideal gas at 1 bar, of rigid rotors with PBE0-D3(BJ)'s unscaled harmonic vibrations. The entropy of modes under about 100 cm⁻¹ is damped by Grimme's formula. Only one conformer counts, so entropies and free energies of floppy molecules are rough. All the methods share these terms, and the spin–orbit shift.", "charges_and_bond_orders": "Intrinsic charges and spin populations come from the DFT code's own form of intrinsic atomic orbitals, and bond orders are Wiberg–Mayer indices in similar orbitals.", "spin_orbit_coupling": "Its shift is that of self-consistent two-component PBE0, in a triple-zeta basis with spin–orbit core potentials on heavy atoms. A light degenerate radical has its first-order lowering instead, and a free F, Cl or Br atom has its hydride's shift plus that lowering (an atom's from the DFT code's built-in PBE atom)."}, "check_against_measurements": "This reaction counts as unchecked, as the check had too few cases like it. On 30 measured exchange enthalpies (nearly all the mean, per ligand, of replacing all of a centre's halides, methyls or hydrides with HF or water), ωB97M-V is off by a mean of 5 kJ/mol (11%), and passes the marks that were set beforehand.", "check_of_the_search": "Of 139 random reactions that were searched again, with 2.5 times the effort and other random starts, 0 of 263 species and 2 of 32 saddles came out over 4 kJ/mol lower. The largest fall in a barrier was 41 kJ/mol (13%). The reaction enthalpies moved by a mean of 0.1 kJ/mol (0.04%). That leaves out 1 whose repeat hadn't ended.", "products_less_reactants": {"enthalpy_at_298_K_kJ_per_mol": {"ωB97M-V": -24.6, "PBE0-D3(BJ)": -19.4, "r²SCAN-D4": -31.8, "ωB97M(2)": -19.7, "CCSD(T)": -14.3}, "agreement": "The 5 values agree on its sign. They span 18 kJ/mol, or 71% of ωB97M-V's.", "its_parts_kJ_per_mol": {"ωB97M-V electronic energy": -26.9, "spin–orbit shift": 2.1, "PBE0-D3(BJ) zero-point energy": 5.3, "heating to 298 K": -5.2}, "PBE0-D3(BJ)_entropy_at_298_K_J_per_mol_K": 23, "ωB97M-V_Gibbs_energy_at_1_bar_kJ_per_mol": {"298 K": -32, "500 K": -38, "700 K": -45}, "D3(BJ)_dispersion's_part_of_PBE0's_value_kJ_per_mol": 15.9}, "barrier": {"path": "One step, in the reactant's spin, in which one molecule of the co-reactant binds to the centre, and passes a hydrogen to the leaving ligand's donor atom. No other mechanism was searched, and one may be faster. Any complex of the two reactants isn't calculated here. Where a Lewis acid meets a base such as NH3 or H2O, the barrier from their complex can be higher by 100 kJ/mol or more.", "search": "It's the lowest found in 32 tries with the learned potential OrbMol-v2, refined in PBE0-D3(BJ). Only the potential's own saddle, which lies close by, was followed downhill to both sides.", "check_against_measurements": "This kind of step is unchecked, as the check had no such case. A check on 9 measured activation energies (of β-hydride elimination from alkyls of B, Al and Ga, and of the decay of SiH4, Si2H6 and GeH4) missed its marks, as only 5 gave a saddle in PBE0. With ωB97M-V added for such saddles, 9 of the same cases give one, and ωB97M-V is off by a mean of 10 kJ/mol (6.3%), and most on Si2H6, whose saddle lies under its products. Its changes between like molecules are 83% off, and too few are clear for a verdict.", "from_the_separate_reactants_to_the_saddle_without_tunnelling": {"enthalpy_at_298_K_kJ_per_mol": {"ωB97M-V": 136.9, "PBE0-D3(BJ)": 125.6, "r²SCAN-D4": 110.2, "ωB97M(2)": 139.5, "CCSD(T)": 143.7}, "agreement": "The 5 values agree on its sign. They span 33 kJ/mol, or 24% of ωB97M-V's.", "its_parts_kJ_per_mol": {"ωB97M-V electronic energy": 148.7, "spin–orbit shift": -1.2, "PBE0-D3(BJ) zero-point energy": -5.9, "heating to 298 K": -4.6}, "PBE0-D3(BJ)_entropy_at_298_K_J_per_mol_K": -150, "ωB97M-V_Gibbs_energy_at_1_bar_kJ_per_mol": {"298 K": 182, "500 K": 213, "700 K": 243}, "D3(BJ)_dispersion's_part_of_PBE0's_value_kJ_per_mol": -14.3}, "saddle_in_PBE0-D3(BJ)": {"imaginary_wavenumber_cm⁻¹": 1059, "breaking": [{"bond": "O–H", "length_Å": 1.344, "order": 0.3}, {"bond": "Bi–C", "length_Å": 2.543, "order": 0.35}], "forming": [{"bond": "C–H", "length_Å": 1.269, "order": 0.53}, {"bond": "Bi–O", "length_Å": 2.485, "order": 0.29}], "moving_hydrogen's_intrinsic_charge_e": 0.27, "centre's_intrinsic_charge_e": 0.97, "atoms_Å": "Bi 0.000 0.000 0.000; C 2.650 1.691 -1.188; C 3.229 2.938 -1.034; C 2.458 4.081 -1.199; C 1.117 3.980 -1.547; C 0.547 2.730 -1.715; C 1.298 1.565 -1.527; H 3.245 0.795 -1.045; H 4.278 3.025 -0.774; H 2.905 5.058 -1.059; H 0.524 4.876 -1.683; H -0.502 2.656 -1.989; C 1.612 2.098 1.981; C 1.706 3.146 2.885; C 0.559 3.787 3.332; C -0.683 3.374 2.875; C -0.770 2.323 1.969; C 0.373 1.672 1.513; H 2.519 1.611 1.639; H 2.679 3.468 3.240; H 0.633 4.608 4.034; H -1.583 3.870 3.220; H -1.753 2.018 1.617; C 2.397 -2.067 -0.154; C 3.419 -2.876 0.325; C 3.754 -2.858 1.671; C 3.067 -2.027 2.544; C 2.054 -1.207 2.069; C 1.716 -1.222 0.717; H 2.121 -2.078 -1.203; H 3.954 -3.525 -0.359; H 4.551 -3.492 2.041; H 3.323 -2.012 3.597; H 1.537 -0.548 2.758; O 0.639 -0.825 -2.256; H 0.952 0.467 -2.061; H -0.063 -1.036 -2.875"}}, "rates": {"method": "Transition-state theory for this one path, with no tunnelling or recrossing, for a free precursor molecule in 100 Pa of the co-reactant. It's capped where the step or its reverse would outrun the collisions of hard spheres 5 Å across. Where the two bind by over about 90 kJ/mol, most of the precursor can be held as their complex, and reacts more slowly than this. It's the forward rate alone, in the high-pressure limit, so a small molecule at a reactor's pressure can be far slower, and a surface far faster. The rates aren't checked against measurements, and an error of 10 kJ/mol changes one 8-fold at 300 °C. The methods share their entropies, whose error can be tenfold too, and isn't in the spread.", "200 °C": {"log10_of_the_rate_per_s": {"ωB97M-V": -13.0, "PBE0-D3(BJ)": -11.8, "r²SCAN-D4": -10.1, "ωB97M(2)": -13.3, "CCSD(T)": -13.8}, "spread_across_methods_in_powers_of_ten": 3.7, "in_ωB97M-V": {"set_by": "the saddle", "ΔH_kJ_per_mol": 138, "log10_of_the_prefactor_of_exp(−ΔH/RT)_per_s": 2.2}}, "300 °C": {"log10_of_the_rate_per_s": {"ωB97M-V": -10.3, "PBE0-D3(BJ)": -9.3, "r²SCAN-D4": -7.9, "ωB97M(2)": -10.6, "CCSD(T)": -10.9}, "spread_across_methods_in_powers_of_ten": 3.1, "in_ωB97M-V": {"set_by": "the saddle", "ΔH_kJ_per_mol": 138, "log10_of_the_prefactor_of_exp(−ΔH/RT)_per_s": 2.3}}, "400 °C": {"log10_of_the_rate_per_s": {"ωB97M-V": -8.4, "PBE0-D3(BJ)": -7.5, "r²SCAN-D4": -6.3, "ωB97M(2)": -8.6, "CCSD(T)": -8.9}, "spread_across_methods_in_powers_of_ten": 2.6, "in_ωB97M-V": {"set_by": "the saddle", "ΔH_kJ_per_mol": 139, "log10_of_the_prefactor_of_exp(−ΔH/RT)_per_s": 2.4}}}, "species": [{"species": "BiPh3", "name": "triphenylbismuth", "formula": "C18H15Bi", "spin": "singlet", "starts_relaxed": {"by the learned potential": 32, "by DFT, until clearly higher": 1}, "in_PBE0-D3(BJ)": {"bonds_to_the_centre": [{"ligand": "Ph", "count": 3, "distances_Å": {"Bi–C": 2.24}, "bond_order": 0.9, "relaxed_force_constant_N_per_m": 192, "ligand's_intrinsic_charge_e": -0.24}], "angles_degrees": {"C–Bi–C": [94]}, "centre's_charge_e": {"intrinsic": 0.71, "Bader": 1.02}, "dipole_moment_D": 0.25, "highest_filled_level_eV": -6.63, "orbital_gap_eV": 5.98, "zero_point_energy_kJ_per_mol": 712.1, "entropy_at_298_K_J_per_mol_K": 558, "strongest_harmonic_infrared_bands_[cm⁻¹,km/mol]": [[721, 92], [750, 88], [1470, 31], [3197, 49], [3209, 87]], "atoms_Å": "Bi 0.000 0.000 0.000; C 2.870 1.130 -0.875; C 3.764 1.978 -1.514; C 3.296 3.015 -2.308; C 1.931 3.201 -2.465; C 1.038 2.349 -1.828; C 1.500 1.311 -1.024; H 3.248 0.325 -0.254; H 4.830 1.829 -1.389; H 3.995 3.677 -2.805; H 1.559 4.008 -3.085; H -0.028 2.509 -1.962; C 0.739 2.368 2.031; C 0.666 3.110 3.202; C -0.225 2.751 4.203; C -1.047 1.647 4.029; C -0.976 0.907 2.856; C -0.080 1.259 1.850; H 1.442 2.656 1.258; H 1.310 3.972 3.333; H -0.280 3.330 5.116; H -1.745 1.361 4.807; H -1.627 0.047 2.737; C 1.930 -2.489 0.054; C 2.897 -3.372 0.514; C 3.484 -3.172 1.755; C 3.101 -2.088 2.531; C 2.136 -1.203 2.068; C 1.545 -1.396 0.825; H 1.482 -2.661 -0.920; H 3.191 -4.218 -0.096; H 4.238 -3.861 2.117; H 3.556 -1.928 3.502; H 1.849 -0.356 2.682"}}, {"species": "H2O", "name": "water", "formula": "H2O", "smiles": "O", "spin": "singlet"}, {"species": "BiPh2(OH)", "name": "hydroxodiphenylbismuth", "formula": "C12H11BiO", "spin": "singlet", "starts_relaxed": {"by the learned potential": 32, "by DFT, until clearly higher": 3}, "in_PBE0-D3(BJ)": {"bonds_to_the_centre": [{"ligand": "Ph", "count": 2, "distances_Å": {"Bi–C": 2.238}, "bond_order": 0.87, "relaxed_force_constant_N_per_m": 192, "ligand's_intrinsic_charge_e": -0.26}, {"ligand": "OH", "count": 1, "distances_Å": {"Bi–O": 2.079}, "bond_order": 0.75, "relaxed_force_constant_N_per_m": 258, "ligand's_intrinsic_charge_e": -0.49}], "angles_degrees": {"C–Bi–C": [93], "C–Bi–O": [94, 95]}, "centre's_charge_e": {"intrinsic": 0.99, "Bader": 1.29}, "dipole_moment_D": 2.35, "highest_filled_level_eV": -6.97, "orbital_gap_eV": 5.78, "zero_point_energy_kJ_per_mol": 509.0, "entropy_at_298_K_J_per_mol_K": 502, "strongest_harmonic_infrared_bands_[cm⁻¹,km/mol]": [[247, 90], [542, 70], [722, 67], [750, 60], [878, 61]], "atoms_Å": "Bi 0.000 0.000 0.000; C -0.305 2.013 2.427; C -0.869 3.016 3.205; C -2.047 3.630 2.804; C -2.662 3.240 1.623; C -2.098 2.238 0.846; C -0.914 1.623 1.241; H 0.617 1.534 2.739; H -0.388 3.318 4.128; H -2.486 4.412 3.411; H -3.581 3.719 1.305; H -2.588 1.952 -0.080; C 1.066 0.906 -2.827; C 1.530 1.748 -3.829; C 1.615 3.113 -3.600; C 1.236 3.634 -2.371; C 0.770 2.792 -1.371; C 0.684 1.420 -1.590; H 1.008 -0.161 -3.021; H 1.824 1.338 -4.788; H 1.977 3.772 -4.380; H 1.301 4.701 -2.191; H 0.464 3.211 -0.419; O 1.793 0.001 1.052; H 2.331 0.740 0.759"}}, {"species": "C6H6", "name": "benzene", "formula": "C6H6", "smiles": "c1ccccc1", "spin": "singlet"}], "run_times": ["search over shapes, conformers and spins, with the learned potential OrbMol-v2, 4 runs (3 to 34 atoms): 13 to 240 s each on 4 vCPUs (AMD EPYC).", "PBE0-D3(BJ) relaxations and vibrations, in the DFT code, 2 runs (25 to 34 atoms): 466 to 708 s each on 16 vCPUs (AMD EPYC).", "single points in four functionals, with PBE0's charges and bond orders, in the DFT code, 3 runs (25 to 37 atoms): 163 to 403 s each on 16 vCPUs (AMD EPYC, Intel Xeon).", "PBE0-D3(BJ) relaxations and vibrations, in the DFT code, 2 runs (3 to 12 atoms): 7 to 37 s each on 4 vCPUs (AMD EPYC).", "single points in four functionals, with PBE0's charges and bond orders, in the DFT code, 2 runs (3 to 12 atoms): 13 to 59 s each on 4 vCPUs (AMD EPYC).", "PBE0 single points without and with spin–orbit coupling, in the DFT code, 2 runs (34 to 37 atoms): 42 to 44 s each on 16 vCPUs (AMD EPYC).", "CCSD(T) in a triple-zeta basis, and MP2 in a quadruple-zeta one, in the DFT code, 2 runs (34 to 37 atoms): 118 to 240 s each on one H200.", "PBE0 single points without and with spin–orbit coupling, in the DFT code, 2 runs (3 to 12 atoms): 3 to 6 s each on 4 vCPUs (AMD EPYC).", "CCSD(T) in a triple-zeta basis, and MP2 in a quadruple-zeta one, in the DFT code (3 atoms): 3 s on 4 vCPUs (AMD EPYC).", "PBE0 single points without and with spin–orbit coupling, in the DFT code (25 atoms): 28 s on 8 vCPUs (AMD EPYC).", "CCSD(T) in a triple-zeta basis, and MP2 in a quadruple-zeta one, in the DFT code (25 atoms): 61 s on one H100.", "CCSD(T) in a triple-zeta basis, and MP2 in a quadruple-zeta one, in the DFT code (12 atoms): 21 s on 16 vCPUs (AMD EPYC).", "search for the saddle point, with the learned potential OrbMol-v2 (37 atoms): 1,130 s on 4 vCPUs (AMD EPYC).", "PBE0-D3(BJ) saddle search and vibrations, in the DFT code (37 atoms): 699 s on 16 vCPUs (AMD EPYC)."]}